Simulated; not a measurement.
{"formula": "RhPd3Ge4", "space_group": "Pm", "property": "plasma frequency and Fermi velocity", "method": {"name": "r²SCAN", "program": "The DFT code and BoltzTraP2 26.3.1", "known_error": "In our tests on 28 metals, its plasma frequencies missed the measured ones by 13% in the median and were mostly too high, most of all in the magnets Fe and FeSn, at 1.7 and 2.6 times the measured."}, "notes": ["BoltzTraP2 interpolated the bands from 456 irreducible k-points. The sums over the Fermi surface are at 300 K, without spin–orbit coupling. The plasma frequency is Drude's, unscreened. All electrons are taken to have one mean free path λ, which isn't calculated. Correlations that make electrons heavier are left out."], "structure": {"cell": {"a": 5.731, "b": 3.508, "c": 6.298, "beta": 90.19}, "sites": [["Rh", "1a", 0, 0, 0], ["Pd", "1a", 0.4977, 0, 0.1189], ["Pd", "1b", 0.0043, 0.5, 0.6148], ["Pd", "1b", 0.502, 0.5, 0.503], ["Ge", "1a", 0.3129, 0, 0.7374], ["Ge", "1a", 0.8202, 0, 0.3793], ["Ge", "1b", 0.1812, 0.5, 0.2275], ["Ge", "1b", 0.6992, 0.5, 0.8909]], "relaxed_in": "r²SCAN", "starting_structure": "a calculated one from the Open Quantum Materials Database"}, "values": {"plasma_frequency_eV": 4.22, "rms_fermi_velocity_1e5_m_per_s": 6.62, "resistivity_times_mean_free_path_1e-16_ohm_m2": 19.1, "lowest_plasma_frequency_eV": 3.09, "highest_plasma_frequency_eV": 4.84, "resistivity_times_mean_free_path_along_best_axis_1e-16_ohm_m2": 15.6, "resistivity_times_mean_free_path_along_worst_axis_1e-16_ohm_m2": 33.7}, "ground_state": {"method": "r²SCAN", "program": "dft", "energy_above_hull_meV_per_atom": 0, "magnetic_order": "none"}, "notes_on_the_results": {"notes": ["The plasma frequency is 4.84 eV along b, 4.51 at 3° from the normal to the bc plane and 3.09 at 3° from c, with a root mean square of 4.22. On their own k-mesh, these sums have 0.25 states per eV and atom at the Fermi level.", "The resistivity times λ is 15.6 × 10⁻¹⁶ Ω m² along b, 15.8 at 3° from the normal to the bc plane and 33.7 at 3° from c, with a harmonic mean of 19.1."]}, "run_times": {"this_property": ["r²SCAN single point with band energies, 3 runs (8 atoms, 360 k-points): from 16 s (bands at 168 k-points) to 24 s (bands at 456 k-points) on 16 vCPUs (AMD EPYC), summing to 62 s.", "BoltzTraP2, band interpolation and Boltzmann transport, 2 runs (8 atoms, 4 bands): 8 s (168 irreducible k-points) and 8 s (456 irreducible k-points) on 4 vCPUs (AMD EPYC).", "Together these used 18 vCPU-minutes."]}}